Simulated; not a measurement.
{"formula": "NaPr(SeO4)2", "space_group": "P-1", "property": "point defect", "of": {"defect": "interstitial Na"}, "method": {"name": "HSE06 supercell at one k-point, with the atoms held where r²SCAN left them after a search in PBEsol, and corrected for its size", "program": "VASP 6.6.1, with our DFT code for the band gap and the permittivities, and pydefect 0.10.1 for the correction"}, "notes": ["Charges from +1 to −1 were calculated, in a supercell of 72 atoms whose images lie 9.7 Å apart. There, at one mean-value k-point, away from Γ, VASP relaxed seven defect structures with PBEsol, and then, with r²SCAN, the best at each charge that the defect held. A relaxation stops, often at its first step in the second functional, once it is predicted to gain under 4 meV more in the first or 8 meV in the second, and that gain is counted. One that runs out of steps may have up to 50 meV left. The size correction (after Kumagai and Oba) uses a static permittivity of 6.9 to 9.5 by axis.", "Only its likeliest places were calculated, so a lower one may have been missed. Only the nearest neighbours are listed, so longer bonds may be left out.", "The remaining notes are on the crystal's structure and ground state.", "Pr is calculated as trivalent, with its 4f electrons held in the core, so their moment and levels are left out. Its PAW file is pslibrary's, regenerated with an added f projector that was set by agreement with VASP.", "Pr's filled 4f level can really lie above the anions' bands, and narrow the gap greatly.", "The gap in r²SCAN is usually too narrow, unless a real 4f level lies inside it."], "caution": "Some of these results are doubtful; see the notes after them.", "structure": {"cell": {"a": 6.611, "b": 7.158, "c": 7.382, "alpha": 80.85, "beta": 82.91, "gamma": 89.58}, "sites": [["Na", "2i", 0.0723, 0.1915, 0.2171], ["Pr", "2i", 0.3566, 0.694, 0.3009], ["Se", "2i", 0.1339, 0.3146, 0.7162], ["Se", "2i", 0.4274, 0.7856, 0.7883], ["O", "2i", 0.0058, 0.8534, 0.3381], ["O", "2i", 0.0327, 0.5161, 0.2613], ["O", "2i", 0.2575, 0.2443, 0.8932], ["O", "2i", 0.2725, 0.7972, 0.9784], ["O", "2i", 0.2859, 0.7865, 0.6201], ["O", "2i", 0.3213, 0.3871, 0.5481], ["O", "2i", 0.4096, 0.0356, 0.2593], ["O", "2i", 0.4358, 0.4052, 0.1812]], "relaxed_in": "r²SCAN", "starting_structure": "a calculated one from the Materials Project"}, "values": {"host_band_gap_eV": 5.78, "stable_charges": [1], "further_charges_may_be_stable": true, "transition_levels": []}, "ground_state": {"method": "r²SCAN", "program": "our DFT code", "energy_above_hull_meV_per_atom": 0, "magnetic_order_without_4f_moments": "none"}, "notes_on_the_results": {"notes": ["VASP then ran HSE06 on three of the defect's structures and on the perfect cell, with the atoms held. Those are the states that were stable in r²SCAN or might become so, and the hybrid hasn't tested any other charge. The valence-band top is the perfect cell's highest level, moved by r²SCAN's step from its k-point to the true top, and the gap of 5.8 eV is HSE06's by our DFT code. The 4f electrons of Pr are held in the core, so any band edge, level or trapping that they would bring is left out.", "The study in r²SCAN has these doubts. A charge more negative than 0 would be unusual for this defect, and isn't counted. Whether a charge more negative than +1 is stable isn't known, since that turns on an energy that this method can't give. The hybrid ran only on its structures, so a level beside a charge of −1 isn't settled here either.", "As the Fermi level rises through the gap, the defect's charge seems to go from +1 to −1. (+1/−1) isn't settled, and came out 4.16 eV above the valence-band top and 1.62 eV below the conduction-band bottom. It takes more than one electron at once (negative U), and there the charge 0 lies 0.43 eV higher.", "Counting from the valence-band top, the study from r²SCAN's energies, in the same gap, has (+1/−1) at 4.11 eV. Not all of that study's levels are settled.", "At a charge of +1, it has 6 O at 2.29 to 2.46 Å, and 2 Na atoms have moved 0.9 Å away from it. At a charge of −1, it has 4 O at 2.17 to 2.32 Å, and one O atom has moved 0.9 Å off its site.", "At a charge of −1 the defect has more electrons than its kind usually holds. The extra electrons may be trapped on the host's atoms beside it, and no run shows whether they would be lower if trapped far away.", "HSE06 often makes so wide a gap too narrow, by a few tenths of an eV or, in the widest, by over 2 eV, so levels may lie further from one edge or both than is given, and one just inside the true gap may be missed."], "on_the_method": {"known_error": "This sort of defect wasn't checked systematically, but donors' levels deeper than 0.1 eV were 0.3 eV from measured ones on average, and anion vacancies' 0.5 eV."}}, "run_times": {"this_property": ["Our DFT code, r²SCAN single point (24 atoms, 36 k-points): 24 s on 4 vCPUs (AMD EPYC).", "Our DFT code, HSE06 single point (24 atoms, 16 k-points): 1.8 min on 16 vCPUs (AMD EPYC).", "Our DFT code, r²SCAN single point with band energies (24 atoms, 60 k-points, bands at 4 k-points): 10 s on 16 vCPUs (AMD EPYC).", "Our DFT code, r²SCAN DFPT Γ-point phonons, permittivity and Born charges with their ground state (24 atoms, 36 k-points, 4×4×4 k-mesh for the field's response in a reduced basis): 30 min on 16 vCPUs (AMD EPYC).", "pydefect, finite-size charge corrections, 9 runs: 2 to 3 s each on 4 vCPUs, summing to 19 s.", "Its runs, timed or not, include those on the perfect crystal, and the semilocal search for the defect's structures."]}}